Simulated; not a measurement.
{"formula": "CrVSe4", "space_group": "P-6m2", "property": "a calculation that gave no result", "of": {"calculation": "magnetocrystalline anisotropy", "settings": {"functional": "r2SCAN", "self-consistent": false}}, "method": {"name": "magnetocrystalline anisotropy, for the crystal as relaxed in r²SCAN+rVV10", "program": "dft"}, "notes": ["The remaining notes are on the crystal's structure and ground state.", "r²SCAN+rVV10 can choose the wrong magnetic order, or give one to a crystal that really has none."], "caution": "The crystal's structure or ground state is in some doubt; see the notes after the results.", "structure": {"cell": {"a": 3.318, "c": 12.857}, "sites": [["Cr", "1a", 0, 0, 0], ["V", "1d", "1/3", "2/3", 0.5], ["Se", "2g", 0, 0, 0.3766], ["Se", "2h", "1/3", "2/3", 0.1217]], "relaxed_in": "r²SCAN+rVV10", "starting_structure": "a calculated one from the Open Quantum Materials Database"}, "ground_state": {"method": "r²SCAN+rVV10", "program": "dft", "energy_above_hull_meV_per_atom": 87, "magnetic_order": "ferrimagnetic", "kind_of_order_is_decided_in_this_method": false}, "notes_on_the_results": {"notes": ["The anisotropy is not settled, since the spins' response to spin–orbit coupling comes out unstable. An unstable response may be the method's fault, or the calculated collinear order may be no minimum.", "The remaining notes are on the crystal's structure and ground state.", "The magnetic order is undecided, since the states that were compared may fill their orbitals differently.", "In its magnetic order, a distortion strains the crystal by up to 0.3% and shifts atoms by up to 0.01 Å, which is averaged out in the structure that is given.", "Calculated moments can open a gap as narrow as this crystal's in one that is really a metal, as r²SCAN's do in TaSe₂, though a real gap may also be wider."]}, "run_times": {"this_calculation": ["r²SCAN single point with force-theorem magnetic anisotropy, stopped by an error, 3 runs (24 atoms, 32 k-points, spin-polarised): 2.8 to 6.5 min each on 16 vCPUs (AMD EPYC), summing to 13 min."]}}